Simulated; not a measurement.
{"formula": "MgSiO3", "space_group": "Pbcn", "property": "spontaneous polarisation and its reversal", "method": {"name": "the symmetry of the structure as r²SCAN relaxed it, within 0.03 Å", "program": "dft", "known_error": "A shallow polar well can be lost in this method, as that of SbSI, a real ferroelectric, was in our tests."}, "notes": ["The remaining notes are on the crystal's structure and ground state.", "A real form can lie above another if it is made at high pressure or temperature. DFT can also misrank two forms, as r²SCAN puts rutile above anatase, and hcp Co above bcc.", "The gap in r²SCAN is typically 20 to 30% too narrow, by our tests."], "structure": {"cell": {"a": 9.263, "b": 8.725, "c": 5.318}, "sites": [["Mg", "4c", 0, 0.0962, 0.25], ["Mg", "4c", 0, 0.7371, 0.25], ["Si", "8d", 0.2078, 0.4088, 0.0663], ["O", "8d", 0.1181, 0.0939, 0.5783], ["O", "8d", 0.123, 0.2502, 0.0696], ["O", "8d", 0.1505, 0.4753, 0.79]], "relaxed_in": "r²SCAN", "starting_structure": "a calculated one from the Materials Project"}, "values": {"spontaneous_polarisation_μC_per_cm2": 0}, "ground_state": {"method": "r²SCAN", "program": "dft", "energy_above_hull_meV_per_atom": 6, "magnetic_order": "none"}, "notes_on_the_results": {"notes": ["The polar starting structure relaxes into one that isn't polar, and so has nothing to reverse.", "The remaining notes are on the crystal's structure and ground state.", "The crystal's relaxation began in space group Pna2_1 with 40 atoms in the primitive cell, and ended within 0.03 Å of the higher symmetry of space group Pbcn.", "The crystal lies 6 meV per atom above another structure of this formula, a measured one (COD 1548551) in space group P2_1/c."]}}